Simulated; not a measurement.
{"formula": "V6RhSn", "space_group": "Pm-3", "property": "a calculation that gave no result", "of": {"calculation": "magnetocrystalline anisotropy", "settings": {"functional": "r2SCAN", "self-consistent": false}}, "method": {"name": "magnetocrystalline anisotropy, for the crystal as relaxed in r²SCAN", "program": "dft"}, "caution": "The crystal's structure or ground state is in some doubt; see the notes after the results.", "structure": {"cell": {"a": 4.85}, "sites": [["V", "6f", 0.2388, 0, 0.5], ["Rh", "1a", 0, 0, 0], ["Sn", "1b", 0.5, 0.5, 0.5]], "relaxed_in": "r²SCAN", "starting_structure": "a calculated one from the Open Quantum Materials Database"}, "ground_state": {"method": "r²SCAN", "program": "dft", "energy_above_hull_meV_per_atom": 75, "magnetic_order": "antiferromagnetic", "kind_of_order_is_decided_in_this_method": false}, "notes_on_the_results": {"notes": ["The anisotropy is not settled, since the spins' response to spin–orbit coupling comes out unstable. An unstable response may be the method's fault, or the calculated collinear order may be no minimum.", "The remaining notes are on the crystal's structure and ground state.", "The magnetic order is undecided, since the lowest states are too close to rank with confidence. DFT often gives a metal weak moments that the real one lacks, so this one's may not be real."]}, "run_times": {"this_calculation": ["r²SCAN single point with force-theorem magnetic anisotropy, stopped by an error, 3 runs (8 atoms, 432 k-points, spin-polarised): 67 to 89 s each on 16 vCPUs (AMD EPYC), summing to 3.9 min."]}}